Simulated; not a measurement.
{"formula": "SrLaMgTaO6", "space_group": "Pc", "property": "point defect", "of": {"defect": "F on O's site", "site": ["O", "2a", 0.0004, 0.4804, 0.7882]}, "method": {"name": "r²SCAN supercell at one k-point, searched from several starting structures in PBEsol, corrected for its size, and set against HSE06's band edges", "program": "VASP 6.6.1, with our DFT code for the band edges and the permittivity, and pydefect 0.10.1 for the correction"}, "notes": ["Only the nearest neighbours are listed, so longer bonds may be left out. In such a compound of Ta, HSE06's gap may be too wide as well as too narrow, and the levels' depths err with it. The edges' error also passes into the formation energies of charged states, and of those with a shallow or localised carrier.", "The remaining notes are on the crystal's structure and ground state.", "In a wide-gap oxide of Ti, V, Nb, Ta, Mo or W, the gap in r²SCAN is typically 0 to 15% below the measured edge of absorption, by our tests."], "caution": "Some of these results are doubtful; see the notes after them.", "structure": {"cell": {"a": 5.629, "b": 5.666, "c": 9.751, "beta": 125.24}, "sites": [["Sr", "2a", 0, 0.2248, 0], ["La", "2a", 0.4856, 0.2854, 0.4982], ["Mg", "2a", 0.2448, 0.248, 0.7501], ["Ta", "2a", 0.7448, 0.247, 0.2497], ["O", "2a", 0.0004, 0.4804, 0.7882], ["O", "2a", 0.068, 0.0427, 0.2914], ["O", "2a", 0.4407, 0.4652, 0.2169], ["O", "2a", 0.5013, 0.0345, 0.7092], ["O", "2a", 0.5651, 0.2691, 0.0067], ["O", "2a", 0.9074, 0.2355, 0.4943]], "relaxed_in": "r²SCAN", "starting_structure": "a calculated one from the Materials Project"}, "values": {"host_band_gap_eV": 5.8, "stable_charges": [1, 0], "further_charges_may_be_stable": true, "transition_levels": [{"charges": "+1/0", "above_valence_band_eV": 4.9, "below_conduction_band_eV": 0.9, "kind": "electron localised at the defect"}], "formation_energy_with_fermi_level_at_valence_band_top_eV": {"+1": -3.57, "0": 1.33}, "formation_energy_with_fermi_level_in_mid_gap_eV": -0.67, "growth_for_these_energies": {"favours_the_defect": "most", "chemical_potentials_from_elements_at_0_K_eV": {"F": -5.19, "O": -4.61}, "in_equilibrium_with": ["elemental Ta", "solid SrF₂ from the Materials Project", "solid MgO from the Materials Project", "solid LaOF from the Materials Project", "solid LaTaO₄ from the Materials Project"]}, "unpaired_electrons": {"+1": 0, "0": 1}, "capture_of_a_carrier": {"charge_before": 0, "captures": "hole", "zero_phonon_line_eV": 4.9, "relaxation_energy_eV": 1.13, "mean_phonon_energy_meV": 66, "huang_rhys_factor": 17.0, "classical_barrier_to_nonradiative_capture_eV": 3.14, "emission_peak_if_radiative_eV": 3.77, "emission_width_at_300_K_eV": 0.7}}, "ground_state": {"method": "r²SCAN", "program": "our DFT code", "energy_above_hull_meV_per_atom": 0, "magnetic_order": "none"}, "notes_on_the_results": {"notes": ["Charges from +1 to −1 were calculated, in a supercell of 80 atoms whose images lie 11.3 Å apart. There, at one mean-value k-point, away from Γ, VASP relaxed twelve defect structures with PBEsol, and then, with r²SCAN, the best at each charge that the defect held. A relaxation stops, often at its first step in the second functional, once it is predicted to gain under 4 meV more in the first or 8 meV in the second, and that gain is counted. One that runs out of steps may have up to 50 meV left. The size correction (after Kumagai and Oba) uses a static permittivity of 23 to 25 by axis. Of three sites it is on the one that is lowest at a charge of +1, by 0.03 and 0.06 eV in PBEsol. Its other charges were started only there, and on another site its levels may differ. Of the six sites that O has, only three were calculated.", "Aligned by the mean electrostatic potential, HSE06's valence-band top lies 0.75 eV below r²SCAN's, and its conduction-band bottom 0.41 eV above r²SCAN's, whose gap is 4.65 eV with the supercell's settings. These values leave out spin–orbit coupling, which narrows the ground state's gap by 0.04 eV. Unless it is said below, a deep level stays put while those edges move, so its depth changes by that edge's shift.", "At the level (+1/0) the electron is localised on a single Ta (one with 1 F and 5 O neighbours). Its energy is taken from the orbital that it fills, in the distorted cell with that orbital empty, since r²SCAN would spread it out, and moves with the conduction-band bottom from r²SCAN to HSE06. It isn't known whether the defect can turn negative, since no starting structure put a second electron into the first one's distortion.", "At a charge of +1, it has 1 Mg at 2.10 Å, 1 Ta at 2.23 Å, 1 Sr at 2.53 Å and 2 La at 2.78 to 2.89 Å, where O had 1 Ta at 1.99 Å, 1 Mg at 2.09 Å, 1 Sr at 2.52 Å and 2 La at 2.64 to 2.86 Å. At a charge of 0 the defect has the localised electron. 58% of its orbital is on one Ta, with 17% on one La nearby. The Ta's 5 bonds to O, of 1.88 to 1.99 Å, lengthen by between 0.02 and 0.08 Å, and its bond to F, of 2.23 Å, lengthens by 0.04 Å.", "At a charge of 0 the defect can capture a hole from the valence-band top, which frees 4.90 eV. The atoms then move, by 2.9 amu^½ Å in mass-weighted distance, and give 1.13 eV to phonons, so the emission peaks at 3.77 eV. Of that relaxation, 0.39 eV is the correction for the cell's size, mostly for the ions' polarisation beyond it. The motion and its forces are only those within the cell. By the forces that set off that motion, the phonons' mean energy is 66 meV, and so the Huang–Rhys factor is 17. That makes the band 0.65 eV wide at half its height in the cold, and 0.70 eV at 300 K. The two states' parabolas cross 3.1 eV up, which is the classical barrier to capture without light. Any error in HSE06's gap passes into these energies. Stiff modes rule the phonons' mean energy, so the Huang–Rhys factor is a lower bound. The hole is taken from its band's edge, though by this method it first traps itself in this crystal, by 0.72 eV, which would lower the zero-phonon line by as much. In our tests in GaN, this method's emission peaks were 0.15 to 0.9 eV too low.", "Much of the conduction-band bottom lies on La, whose 4f levels r²SCAN misplaces, so the defect's levels are less sure than usual. At a charge of −1 the extra electrons spread widely from each of the search's usual starting structures that settled in PBEsol, whose conduction band lies too low. A DX centre isn't ruled out.", "By this method an electron also traps itself in the perfect crystal, by 0.68 eV, so no more than the rest of its depth binds it to the defect.", "F₂ and O₂ are taken as no richer than at 1000 K and 1 bar, and all else is at 0 K. With the Fermi level less than 3.57 eV above the valence-band top its energy is below zero, so it would form until it had pushed the Fermi level back."], "on_the_method": {"known_error": "Twenty donors' levels were 0.15 eV from measured ones on average, but the seven deeper than 0.1 eV were 0.4 off and the worst 1.4; formation energies were 0.5 eV off for Schottky and Frenkel pairs, nearly all in halides, and a like calculation of neutral oxygen vacancies was 0.8 eV off."}}, "run_times": {"this_property": ["Our DFT code, r²SCAN single point (20 atoms, 36 k-points): 13 s on 4 vCPUs (Intel Xeon).", "Our DFT code, HSE06 single point with band energies (20 atoms, 24 k-points, bands at 2 k-points): 91 s on 16 vCPUs (AMD EPYC).", "Our DFT code, r²SCAN single point with band energies (20 atoms, 80 k-points, bands at 4 k-points): 25 s on 4 vCPUs (Intel Xeon).", "Our DFT code, r²SCAN DFPT Γ-point phonons, permittivity and Born charges with their ground state (20 atoms, 36 k-points, further k-points of its own for the field's response): 65 s on 16 vCPUs (AMD EPYC).", "pydefect, finite-size charge corrections, 14 runs: 2 to 3 s each on 4 vCPUs, summing to 29 s.", "Its runs, timed or not, include those on the perfect crystal, and any on an element, but not those behind its hull of competing phases."]}}